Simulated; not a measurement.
{"formula": "Zr2CoRu", "space_group": "P4/mmm", "property": "optical response and colour of a metal", "method": {"name": "r²SCAN", "program": "dft", "known_error": "In our tests on 21 metals, its reflectance near 633 nm missed the measured one by 4 percentage points in the median, but by 19 to 28 in copper, TiN and AuAl₂, and in an earlier test by 38 in VN."}, "notes": ["The spectrum is that of independent particles, without local fields or spin–orbit coupling. The free electrons' damping isn't calculated, but taken as 0.1 eV. The transitions between bands are smeared by 0.1 eV, and their lifetimes, which would smooth peaks and dips, are left out.", "A reflectance is a flat surface's at normal incidence, and the colour is that of its mirror reflection in daylight. They and ε are means over polarisations. The film is free-standing and has that mean ε, and the sunlight is AM1.5G. The sphere is far smaller than the wavelength, and a value for a range is a mean over photon energy.", "These are the figures of the magnetic order that is given, and can change much with that order. The plasma energy and colour can be far off if the moments are false.", "The lowest plasmon is taken as the first energy at which ε₁ rises through zero with an ε₂ under 2, or under 5 if that zero is sharp. The strongest peak of energy loss can lie far higher. Over 8 eV ε₁ often grazes zero, so the plasmon can be many eV wide, and another zero could have counted. Its energy hasn't been tested against measurement.", "The remaining notes are on the crystal's structure and ground state.", "r²SCAN puts the magnetic metals Cr, Fe and Co too low in energy beside many of their compounds, so one that has been made can seem unstable, most of all where that element is among its competing phases.", "r²SCAN can give a metal moments that are too large, or that the real one lacks, and can choose the wrong order."], "values": {"unscreened_plasma_energy_of_free_electrons_eV": 5.01, "least_unscreened_plasma_energy_over_polarisations_eV": 4.95, "polarisation_of_plasmon_and_onset": "none, as they are those of the mean ε", "lowest_plasmon_eV": 13.53, "interband_onset_eV": null, "reflectance_percent": {"450 nm": 52, "550 nm": 49, "633 nm": 49, "650 nm": 49}, "permittivity_at_633_nm": {"ε1": 9.8, "ε2": 20}, "interband_ε2": {"0.5 eV": 24, "0.75 eV": 20, "1 eV": 16, "1.25 eV": 17, "1.5 eV": 18, "2 eV": 20, "3 eV": 21, "5 eV": 13}, "colour_CIELAB": {"L*": 76, "a*": -1, "b*": -2, "C*": 2}, "sunlight_absorbed_by_an_opaque_piece_percent": 47, "daylight_through_a_10_nm_film_percent": 21, "width_of_hyperbolic_range_eV": 0.0, "absorption_of_a_small_sphere_in_water_um2_per_um3": {"400 to 700 nm": 9.7, "700 to 1350 nm": 6.0}, "mean_interband_ε2_from_800_to_2500_nm": 18}, "structure": {"cell": {"a": 4.586, "c": 3.232}, "sites": [["Zr", "2e", 0, 0.5, 0.5], ["Co", "1a", 0, 0, 0], ["Ru", "1c", 0.5, 0.5, 0]], "relaxed_in": "r²SCAN", "starting_structure": "a calculated one from the Alexandria database"}, "ground_state": {"method": "r²SCAN", "program": "dft", "energy_above_hull_meV_per_atom": 17, "magnetic_order": "ferromagnetic"}, "notes_on_the_results": {"notes": ["The free electrons' plasma energy is 5.01 eV (4.9 across c and 5.1 along c). The mean ε₁ first rises through zero at 1.06 eV, but with an ε₂ of 18 that is too damped to count as a plasmon. The lowest zero that is sharp, or has little loss, is the plasmon at 13.53 eV.", "Up to 8 eV, the mean ε₂ of the transitions between bands has a local peak of 24 at 2.5 eV. It is already over 1 at 0.3 eV, the lowest energy that is looked at, so no onset is given. A clear window, in which it stays under 1 just above the plasmon, is looked for only where the plasmon lies under 5 eV.", "At 633 nm, depending on the polarisation, it reflects 48% across c and 50% along c, a contrast of 2 points.", "The absorption of a small sphere of it in water has no strong, clear peak between 0.5 and 5 eV, but rises to 41 μm² per μm³ by 5 eV. The sphere's plasmon needs ε₁ near −3.5 and a small ε₂.", "From 3.84 eV to 4.05 eV, ε₁ is negative for one polarisation and positive for another, and that is the widest of several such stretches. But to count as hyperbolic it has to be larger in size than ε₂ in both, and no such range is 0.05 eV wide. Within that stretch it comes nearest at 3.91 eV, where ε is −0.64 + 19i across c and 0.58 + 19i along c."]}, "run_times": {"this_property": ["r²SCAN single point with independent-particle optics (4 atoms, 3,456 k-points, 72 bands, k·p interpolation between the k-points, spin-polarised): 2.9 min on 4 vCPUs (Intel Xeon)."]}}